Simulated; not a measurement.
{"formula": "Fr3EuF6", "space_group": "R-3m", "property": "effective masses", "method": {"name": "r²SCAN without spin–orbit coupling or phonons, as the bare bands' conductivity masses, averaged over each edge's carriers at 300 K", "program": "The DFT code and BoltzTraP2 26.3.1"}, "notes": ["A carrier's mass is the harmonic mean over directions.", "The distance to the next band is the least at one k-point, among the states within 0.1 eV of the edge.", "A density-of-states mass is that of one band with both spins which would hold as many carriers.", "Spin–orbit coupling on its heavy atoms can change the masses markedly.", "The moments are held in their order, which a real crystal may have lost at 300 K. Another order, even of nearly the same energy, can halve or double a heavy mass.", "Values are capped at 50 mₑ. A heavier mass is only rough, and the interpolation's noise can make it far too light.", "Coordinates of k are in the reciprocal axes of the conventional cell.", "The remaining notes are on the crystal's structure and ground state.", "Nearly all the compounds of Fr from which the hull is built are copies of like elements' compounds, so a missing competing phase is likelier than usual.", "r²SCAN puts Eu's filled 4f levels too high, which narrows the gap of a compound of divalent Eu or closes it, and its volume can be 5% too small. It also binds trivalent Eu too weakly, by about 0.6 eV for each Eu atom beyond its usual error, in our test against measurement.", "Beside the open 4f shell of trivalent Ce, Eu or Yb, the gap in r²SCAN usually opens at the 4f levels, and was 4 to 8 times too narrow in our tests on five oxides.", "With spin–orbit coupling a gap in r²SCAN is usually too narrow, so it needn't be nearer the real one than the gap without.", "r²SCAN can choose the wrong magnetic order, or give one to a crystal that really has none."], "caution": "Some of these results are doubtful; see the notes after them.", "values": {"electron_mass_mₑ": "over 50", "electron_masses_by_direction_mₑ": {"in the ab plane": "over 50", "along c": "over 50"}, "electron_density_of_states_mass_mₑ": 17, "effective_density_of_conduction_states_at_300_K_per_cm3": 1.7e+21, "conduction_bottom_at": "zone-boundary point k = (0, 0, 1.5)", "distance_to_the_next_conduction_band_of_its_spin_eV": 3.19, "distance_to_the_conduction_bottom_of_the_other_spin_eV": 3.27, "hole_mass_mₑ": "over 50", "hole_masses_by_direction_mₑ": {"in the ab plane": "over 50", "along c": "over 50"}, "hole_density_of_states_mass_mₑ": 26, "effective_density_of_valence_states_at_300_K_per_cm3": 3.3e+21, "valence_top_at": "zone-boundary point k = (0, 0.5, 1)", "distance_to_the_next_valence_band_of_its_spin_eV": 0.0, "distance_to_the_valence_top_of_the_other_spin_eV": 1.69}, "structure": {"cell": {"a": 6.838, "c": 20.18}, "sites": [["Fr", "3a", 0, 0, 0], ["Fr", "6c", 0, 0, 0.2207], ["Eu", "3b", 0, 0, 0.5], ["F", "18h", 0.1588, 0.8412, 0.5594]], "relaxed_in": "r²SCAN", "starting_structure": "a guess, made by putting other elements into another crystal's structure, with its cell estimated from like compounds, by learned potentials and a fit to DFT's volumes"}, "ground_state": {"method": "r²SCAN", "program": "dft", "energy_above_hull_meV_per_atom": 0, "magnetic_order": "ferromagnetic", "kind_of_order_is_decided_in_this_method": false}, "notes_on_the_results": {"notes": ["Electrons, whose edge lies at the zone-boundary point k = (0, 0, 1.5): 140 mₑ in the ab plane and 88 along c, with a harmonic mean of 120. Their density-of-states mass, that of one band with both spins which would hold as many carriers as all their valleys do, is 16.9 mₑ. At the edge's own wavevector, the next band of its spin lies 4.22 eV higher. Among the states within 0.1 eV of the edge, that vertical distance falls to about 3.19 eV. The other spin's edge lies about 3.27 eV higher.", "Holes, whose edge lies at the zone-boundary point k = (0, 0.5, 1): 110 mₑ in the ab plane and 67 along c, with a harmonic mean of 90. Their density-of-states mass, that of one band with both spins which would hold as many carriers as all their valleys do, is 25.7 mₑ. At the edge's own wavevector, the next band of its spin lies 0.01 eV lower. Among the states within 0.1 eV of the edge, that vertical distance falls to zero. The other spin's edge lies about 1.69 eV lower.", "The gap of these bands, 0.98 eV, is well under HSE06's, 5.08, so their edges may be other states than the real ones, or have other shapes.", "The interpolation failed our checks on a uniform k-mesh of 200 points, so these masses are from one of 675, with any finer points near the band edges.", "The remaining notes are on the crystal's structure and ground state.", "The crystal's relaxation began in space group Fm-3m with 10 atoms in the primitive cell, and didn't keep that symmetry.", "Its Eu has a moment of about 6 μB, which marks it as trivalent, or nearly so. The real trivalent ion has no moment in its ground state, since its orbital moment, which is left out here, cancels its spin. r²SCAN also puts its one empty majority-spin 4f level at or just above the Fermi level, which closes any real gap or makes it far too narrow.", "The magnetic order is undecided, since the lowest states are too close to rank with confidence."], "on_the_method": {"known_error": "We have no test on magnets or on bands as narrow as its electrons' and holes', whose masses depend strongly on the functional, and whose real carriers often hop as small polarons."}}, "run_times": {"this_property": ["r²SCAN single point with band energies, 8 runs (10 atoms, 200 k-points, spin-polarised): from 31 s (bands at 28 k-points) to 2.1 min (bands at 320 k-points) on 16 vCPUs (Intel Xeon), summing to 8.9 min.", "BoltzTraP2, band interpolation and Boltzmann transport, 2 runs (10 atoms, 4 bands): 3 s (28 irreducible k-points) and 3 s (72 irreducible k-points) on 4 vCPUs (AMD EPYC).", "Together these used 2.4 vCPU-hours."]}}